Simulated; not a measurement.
{"formula": "Cm3PS2", "space_group": "Immm", "property": "band gap", "method": {"name": "HSE06, without phonons or spin–orbit coupling", "program": "dft", "known_error": "In our tests HSE06 left no gap in two magnets that are measured to have one of about 1 eV or more."}, "notes": ["The calculation keeps the crystal's symmetry, so it could miss a gap that needs orbitals or charges to order, or atoms to pair.", "The remaining notes are on the crystal's structure and ground state.", "Nearly all the compounds of Cm from which the hull is built are copies of like elements' compounds, so a missing competing phase is likelier than usual.", "r²SCAN can choose the wrong magnetic order in a metal."], "caution": "The crystal's structure or ground state is in some doubt; see the notes after the results.", "structure": {"cell": {"a": 4.032, "b": 5.68, "c": 12.041}, "sites": [["Cm", "2a", 0, 0, 0], ["Cm", "4i", 0, 0, 0.3373], ["P", "2d", 0.5, 0, 0.5], ["S", "4j", 0.5, 0, 0.167]], "relaxed_in": "r²SCAN", "starting_structure": "a guess, made by putting other elements into another crystal's structure, with its cell estimated from like compounds, by learned potentials and a fit to DFT's volumes"}, "values": {"band_gap_eV": 0.0}, "ground_state": {"method": "r²SCAN", "program": "dft", "energy_above_hull_meV_per_atom": 0, "band_gap_eV": 0.0, "band_gap_with_spin_orbit_eV": 0.0, "magnetic_order": "antiferromagnetic"}, "notes_on_the_results": {"notes": ["The remaining notes are on the crystal's structure and ground state.", "In its magnetic order, a distortion strains the crystal by up to 0.4%, which is averaged out in the structure that is given."]}, "run_times": {"this_property": ["HSE06 single point with band energies (12 atoms, 4×4×4 k-mesh, bands at 7 k-points, spin-polarised): 12 min on 16 vCPUs (Intel Xeon).", "HSE06 single point with band energies (12 atoms, 4×4×4 k-mesh, bands at 7 k-points, spin-polarised): 4.9 min on 32 vCPUs (Intel Xeon).", "PBEsol+U single point, 3 runs (12 atoms, 12 k-points, spin-polarised): 8 to 15 s each on 4 vCPUs (Intel Xeon), summing to 32 s.", "PBEsol+U search for the lowest filling of the orbitals (12 atoms, 12 k-points, spin-polarised, light settings): 11 s on 4 vCPUs (Intel Xeon).", "Together these used 5.8 vCPU-hours."]}}